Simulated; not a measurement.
{"material": "amorphous SiO₂/largely crystalline HfO₂ with an oxide layer of 75% Tl and 25% La", "family": "dipole layers between amorphous silica and largely crystalline hafnia", "design": {"dopant": "Tl", "codopant": "La", "share": 25}, "added_cations_1e14_per_cm2": {"La": 1.81, "Tl": 5.44}, "method": "Learned potentials made this structure. NEP89 quenched the two films, and PET-MAD relaxed them, and then, with every mass set to 25 u, melted the middle of the stack at 5000 K, held it at 3200 K for 4.5 ps, cooled it to 1400 K in 9 ps and then to 100 K, and relaxed it. r²SCAN at 500 eV (PAW, Γ point, dipole correction) then relaxed it for up to 12 steps, towards 0.12 eV/Å. Atoms tagged 0 stayed where the potentials put them, and those tagged 2 moved as one body. The undoped stacks' and crystalline oxides' values were calculated beforehand in the DFT code, with the same PAW files. A threshold shift is the vacuum step of a blank, which is the same stack with a layer of HfO₂, less this stack's.", "check_against_measurements": "This method missed its check: for six elements, differences between mean shifts were 0.32 V off, where 0.25 was allowed and predicting no change gives 0.44. That supports a large change's direction, and not its size. The other quantities are unchecked. No measured shift was compared for Tl.", "limits": "There is no silicon channel, gate metal or fixed charge, and the layer was put at the interface by hand. The potentials have no explicit long-range electrostatics. PET-MAD's energies favour large dipoles more than r²SCAN's do, so it probably exaggerates differences between layers. The slab's free faces can set its gap. The melt's height is fixed by an assumed volume for each oxide, which the added thickness mostly repeats.", "note": "This is one small glass. Its step scatters from glass to glass by 0.6 to 1.2 V, depending on the layer, so only the mean of many is a prediction. A state's shares are as the DFT code divides it among the atoms, and another division would give other shares.", "zero_of_the_shifts": "The blank only adds HfO₂ to HfO₂, which should shift nothing, yet its vacuum step lies 0.26 ± 0.05 V from that of the stack with no layer, for an unknown cause. So the zero of these shifts is unsure by about that much, and those from the blank were mostly more negative than the measured ones.", "threshold_shift_of_all_cells_V": {"mean": -1.09, "standard_error": 0.087, "cells": 125, "mean_from_the_stack_with_no_layer": -0.82}, "r2SCAN": {"vacuum_step_hafnia_less_silica_eV": -2.002, "slab_gap_eV": 2.723, "highest_filled_state_shares": {"O": 0.61, "Si": 0.03, "Hf": 0.01, "Tl": 0.34, "La": 0.01}, "lowest_empty_state_shares": {"O": 0.3, "Si": 0.01, "Hf": 0.06, "Tl": 0.58, "La": 0.06}, "threshold_shift_V": 0.384, "largest_force_left_eV_per_angstrom": 0.105, "dopants": {"La": {"effective_coordination_number": 5.42, "oxygen_bond_angstrom": 2.396, "share_of_its_oxygens_on_Si": 0.25, "share_of_its_oxygens_on_Hf": 0.83}, "Tl": {"effective_coordination_number": 3.19, "oxygen_bond_angstrom": 2.579, "share_of_its_oxygens_on_Si": 0.78, "share_of_its_oxygens_on_Hf": 0.44}}, "Si_O_Si_bridges": 42, "oxygens_on_one_Si": 12, "O_O_bonds": 0}, "structure_from_the_learned_potentials": {"cell_angstrom": [10.5, 10.5, 29.0], "elements": "O O O O Si O Si O O O O O Si O O Si Si Si O Si Si O O O Si O Si O O Si O O O Si O O O O O Si Si O O Si O O O O O Si Si O O O O O O Si Si O Si O O O Si Si O O Si O O Si O O Hf Hf O O O O O O O O O Hf Hf O Hf O Hf Hf Hf Hf O O Hf O Hf O O O O O O O O Hf Hf O Hf Hf Hf O O O Hf O O O O O O Hf O Hf O O O O O O Hf Hf O O O Hf O O O O Hf Hf Tl O O La Tl O O La O Tl Tl Tl O Tl", "tags": "10110000110111101011100100001110110111110001000101110100000011100101001011211212112221121211122221221211121222221122222121121111121221211112221211111111111111", "positions_angstrom": [[3.967, 8.619, 9.828], [8.443, 6.073, 7.692], [4.594, 6.155, 10.634], [5.181, 7.101, 18.125], [9.724, 2.888, 8.173], [2.887, 0.908, 7.878], [4.263, 3.494, 6.845], [10.034, 6.24, 5.682], [0.836, 9.587, 9.859], [8.533, 3.025, 11.608], [4.219, 4.968, 6.179], [7.917, 5.198, 10.141], [3.354, 1.832, 9.12], [4.422, 5.882, 13.363], [10.018, 6.727, 9.96], [7.697, 0.242, 5.703], [4.663, 6.396, 14.92], [8.454, 5.959, 6.059], [7.881, 0.588, 11.456], [0.78, 6.397, 11.026], [4.685, 5.11, 11.904], [3.634, 6.554, 8.04], [2.22, 6.694, 5.876], [0.656, 4.864, 11.397], [1.938, 1.7, 6.791], [7.77, 4.581, 5.468], [6.352, 8.117, 5.962], [4.83, 7.526, 5.818], [8.445, 5.231, 12.888], [6.946, 9.725, 11.29], [8.802, 9.095, 16.366], [3.028, 2.708, 6.089], [8.92, 8.843, 8.86], [9.115, 5.66, 9.13], [8.655, 2.882, 6.986], [9.205, 1.867, 9.356], [5.342, 9.942, 11.783], [0.717, 7.419, 12.28], [3.731, 3.844, 11.792], [9.021, 1.619, 10.952], [7.491, 9.409, 8.346], [9.236, 10.458, 5.259], [0.541, 7.594, 7.777], [1.32, 0.417, 10.674], [6.641, 9.567, 5.23], [3.904, 3.24, 8.438], [10.012, 4.357, 8.808], [6.667, 9.722, 9.675], [6.643, 8.289, 7.545], [3.598, 7.008, 9.636], [6.494, 1.742, 15.977], [2.656, 10.288, 11.476], [7.672, 0.173, 7.337], [0.001, 1.013, 11.472], [0.144, 10.117, 7.544], [0.609, 8.67, 5.376], [5.844, 3.1, 6.674], [0.024, 8.908, 8.625], [0.727, 7.261, 6.176], [7.322, 1.73, 5.151], [7.821, 4.501, 11.582], [3.805, 5.537, 16.025], [2.107, 6.774, 10.145], [1.306, 0.767, 5.619], [0.179, 10.134, 5.914], [4.131, 9.986, 10.692], [0.671, 2.4, 7.592], [6.231, 4.469, 12.021], [3.73, 6.478, 6.443], [7.495, 7.1, 5.416], [4.424, 0.902, 9.902], [7.357, 3.101, 6.057], [8.934, 4.901, 15.79], [5.074, 3.815, 18.193], [7.48, 7.115, 23.421], [1.148, 3.645, 19.651], [7.842, 7.644, 18.564], [8.628, 1.866, 23.849], [7.756, 1.933, 17.03], [8.954, 3.617, 22.036], [4.99, 1.789, 19.963], [10.42, 8.87, 20.156], [3.377, 5.362, 23.847], [0.98, 3.613, 21.843], [0.941, 8.865, 23.802], [1.357, 0.171, 19.736], [9.423, 8.918, 18.216], [8.629, 8.864, 23.849], [6.234, 3.655, 19.777], [6.228, 3.618, 21.836], [3.863, 8.842, 18.598], [3.768, 2.071, 18.181], [1.267, 7.125, 19.715], [7.48, 3.616, 23.423], [3.383, 8.869, 23.846], [6.187, 8.867, 23.79], [4.819, 8.868, 22.316], [2.926, 0.122, 18.19], [10.071, 8.866, 22.327], [3.382, 1.866, 23.845], [6.653, 2.978, 14.888], [3.699, 3.616, 22.028], [5.286, 8.846, 20.204], [0.086, 7.246, 18.065], [2.474, 8.899, 20.067], [3.704, 7.116, 22.036], [4.987, 1.76, 16.602], [4.819, 1.868, 22.316], [7.483, 0.114, 23.422], [0.938, 1.867, 23.804], [10.071, 1.867, 22.328], [2.233, 3.614, 23.426], [6.373, 0.209, 19.691], [2.517, 3.637, 17.839], [8.952, 7.119, 22.031], [6.183, 5.366, 23.793], [2.233, 7.116, 23.427], [6.23, 7.114, 21.834], [0.982, 7.118, 21.842], [7.453, 5.189, 19.547], [3.703, 0.118, 22.029], [10.21, 3.38, 18.217], [7.518, 2.113, 19.741], [2.238, 0.115, 23.428], [2.332, 1.977, 19.814], [6.376, 6.951, 19.726], [0.066, 0.218, 18.126], [10.328, 1.788, 20.243], [8.178, 10.301, 19.09], [0.935, 5.37, 23.794], [4.985, 5.42, 20.196], [8.625, 5.368, 23.846], [4.816, 5.365, 22.318], [3.747, 5.432, 18.139], [6.187, 1.868, 23.79], [5.559, 9.978, 18.006], [10.392, 5.403, 20.159], [9.116, 1.673, 18.541], [2.686, 7.265, 18.12], [8.956, 0.116, 22.036], [0.981, 0.115, 21.847], [6.23, 0.115, 21.836], [7.504, 4.736, 14.588], [10.067, 5.369, 22.322], [1.288, 5.166, 15.487], [6.734, 0.332, 15.204], [4.475, 7.98, 15.113], [9.112, 5.474, 17.982], [4.691, 1.93, 13.145], [1.984, 1.796, 10.053], [6.292, 6.168, 15.226], [6.514, 8.721, 16.17], [7.568, 8.488, 12.007], [2.156, 8.744, 13.718], [9.166, 7.709, 13.473], [1.58, 3.43, 12.736], [2.361, 5.331, 19.693], [9.238, 0.418, 14.795]]}, "structure_after_r2SCAN": {"cell_angstrom": [10.5, 10.5, 29.0], "elements": "O O O O Si O Si O O O O O Si O O Si Si Si O Si Si O O O Si O Si O O Si O O O Si O O O O O Si Si O O Si O O O O O Si Si O O O O O O Si Si O Si O O O Si Si O O Si O O Si O O Hf Hf O O O O O O O O O Hf Hf O Hf O Hf Hf Hf Hf O O Hf O Hf O O O O O O O O Hf Hf O Hf Hf Hf O O O Hf O O O O O O Hf O Hf O O O O O O Hf Hf O O O Hf O O O O Hf Hf Tl O O La Tl O O La O Tl Tl Tl O Tl", "tags": "10110000110111101011100100001110110111110001000101110100000011100101001011211212112221121211122221221211121222221122222121121111121221211112221211111111111111", "positions_angstrom": [[3.934, 8.66, 9.79], [8.443, 6.073, 7.692], [4.69, 6.226, 10.523], [5.244, 7.414, 17.805], [9.724, 2.888, 8.173], [2.887, 0.908, 7.878], [4.263, 3.494, 6.845], [10.034, 6.24, 5.682], [0.841, 9.581, 9.854], [8.544, 3.062, 11.567], [4.219, 4.968, 6.179], [7.898, 5.213, 10.071], [3.347, 1.84, 9.118], [4.367, 5.972, 13.179], [10.037, 6.724, 9.966], [7.697, 0.242, 5.703], [4.605, 6.608, 14.67], [8.454, 5.959, 6.059], [7.827, 0.648, 11.439], [0.809, 6.473, 11.05], [4.714, 5.168, 11.767], [3.634, 6.554, 8.04], [2.22, 6.694, 5.876], [0.681, 4.972, 11.539], [1.938, 1.7, 6.791], [7.77, 4.581, 5.468], [6.352, 8.117, 5.962], [4.83, 7.526, 5.818], [8.499, 5.334, 12.764], [6.93, 9.753, 11.3], [8.807, 9.441, 16.085], [3.028, 2.708, 6.089], [8.92, 8.84, 8.864], [9.133, 5.674, 9.114], [8.655, 2.882, 6.986], [9.195, 1.864, 9.338], [5.32, 9.929, 11.77], [0.747, 7.592, 12.216], [3.787, 3.896, 11.582], [8.999, 1.636, 10.928], [7.491, 9.409, 8.346], [9.236, 10.458, 5.259], [0.541, 7.594, 7.777], [1.306, 0.408, 10.672], [6.641, 9.567, 5.23], [3.904, 3.24, 8.438], [10.012, 4.357, 8.808], [6.679, 9.711, 9.686], [6.643, 8.289, 7.545], [3.61, 7.045, 9.605], [6.502, 1.928, 15.71], [2.641, 10.3, 11.482], [7.672, 0.173, 7.337], [-0.033, 0.999, 11.442], [0.144, 10.117, 7.544], [0.609, 8.67, 5.376], [5.844, 3.1, 6.674], [0.024, 8.908, 8.625], [0.727, 7.261, 6.176], [7.322, 1.73, 5.151], [7.847, 4.54, 11.517], [3.725, 5.806, 15.789], [2.144, 6.759, 10.153], [1.306, 0.767, 5.619], [0.179, 10.134, 5.914], [4.104, 9.995, 10.69], [0.671, 2.4, 7.592], [6.263, 4.552, 12.0], [3.73, 6.478, 6.443], [7.495, 7.1, 5.416], [4.412, 0.917, 9.914], [7.357, 3.101, 6.057], [8.813, 5.052, 15.637], [5.096, 4.136, 17.899], [7.57, 7.454, 23.111], [1.2, 3.964, 19.346], [7.914, 7.977, 18.28], [8.718, 2.204, 23.539], [7.817, 2.057, 16.697], [9.044, 3.955, 21.726], [5.063, 2.12, 19.677], [10.504, 9.215, 19.853], [3.468, 5.7, 23.537], [1.071, 3.951, 21.534], [1.032, 9.203, 23.492], [1.419, 0.492, 19.427], [9.467, 9.266, 17.912], [8.72, 9.202, 23.54], [6.281, 3.995, 19.467], [6.319, 3.956, 21.527], [3.935, 9.182, 18.301], [3.815, 2.395, 17.928], [1.337, 7.476, 19.406], [7.571, 3.954, 23.113], [3.474, 9.208, 23.536], [6.278, 9.205, 23.481], [4.91, 9.206, 22.006], [2.987, 0.448, 17.9], [10.162, 9.204, 22.017], [3.473, 2.204, 23.535], [6.624, 3.174, 14.644], [3.79, 3.954, 21.718], [5.356, 9.178, 19.9], [0.162, 7.624, 17.758], [2.557, 9.241, 19.783], [3.794, 7.455, 21.726], [5.024, 2.007, 16.377], [4.91, 2.206, 22.006], [7.574, 0.453, 23.113], [1.029, 2.206, 23.494], [10.161, 2.205, 22.018], [2.323, 3.953, 23.116], [6.453, 0.539, 19.364], [2.535, 3.932, 17.553], [9.043, 7.457, 21.721], [6.273, 5.705, 23.483], [2.323, 7.454, 23.117], [6.32, 7.453, 21.525], [1.072, 7.457, 21.532], [7.493, 5.523, 19.201], [3.793, 0.457, 21.719], [10.269, 3.704, 17.898], [7.57, 2.477, 19.354], [2.328, 0.454, 23.118], [2.396, 2.301, 19.542], [6.433, 7.288, 19.406], [0.137, 0.546, 17.804], [10.392, 2.126, 19.928], [8.288, 10.637, 18.892], [1.026, 5.708, 23.485], [5.045, 5.762, 19.892], [8.716, 5.707, 23.536], [4.907, 5.704, 22.008], [3.791, 5.77, 17.857], [6.277, 2.207, 23.48], [5.667, 10.257, 17.698], [10.461, 5.739, 19.851], [9.187, 1.995, 18.212], [2.756, 7.614, 17.847], [9.046, 0.454, 21.727], [1.072, 0.453, 21.537], [6.321, 0.453, 21.526], [7.422, 4.941, 14.393], [10.157, 5.707, 22.012], [1.271, 4.856, 15.318], [6.67, 0.547, 14.872], [4.414, 8.202, 14.791], [9.196, 5.84, 17.705], [4.812, 1.948, 12.945], [1.968, 1.796, 10.049], [6.22, 6.398, 15.02], [6.538, 8.932, 15.789], [7.572, 8.582, 12.108], [2.053, 8.945, 13.859], [9.265, 7.744, 13.468], [1.709, 3.362, 12.554], [2.41, 5.657, 19.386], [9.239, 0.758, 14.517]]}, "run_times": ["melt and quench of 2 cells with the learned potential PET-MAD, 64 runs (158 atoms): 2,806 to 4,915 s each on 4 vCPUs (AMD EPYC, Intel Xeon).", "r²SCAN relaxation, 125 runs (158 atoms): 82 to 870 s each on 16 vCPUs (AMD EPYC, Intel Xeon).", "HSE06 single point, 4 runs (158 atoms): 416 to 994 s each on 16 vCPUs (AMD EPYC, Intel Xeon)."]}